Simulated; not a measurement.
{"formula": "NaMn3(HPO4)2(PO4)", "space_group": "C2/c", "property": "infrared spectrum", "method": {"name": "r²SCAN+U (U = 1.7 eV on Mn), from the harmonic vibrations at Γ and the Born charges, with those charges from Berry phases, and with the electronic permittivity in HSE06", "program": "dft", "known_error": "In our tests of r²SCAN on 200 measured infrared and Raman lines of 41 crystals, half of the frequencies were within 1.6% and nine in ten within 7%, soft ones worst, but no intensity was compared with a measurement; none of those tests was on a magnet."}, "notes": ["In our tests HSE06's electronic permittivity was 5% below the measured one in MnO, and 7 to 25% below PBEsol+U's in four oxides.", "By symmetry, the optical modes are 30Ag + 33Bg, seen in Raman spectra alone; and 29Au + 31Bu, seen in infrared spectra alone.", "Only a few kinds of bond are examined in naming a mode's motion, so it may also stretch others.", "The lines are at their harmonic, transverse frequencies. Stability away from Γ wasn't calculated. Intensities are areas, averaged over directions and for a mole of the formula as it's written. A relative one has the largest as 100, and is null where symmetry forbids the line. Brackets give the direction of the field that is absorbed. Only the main shares of the kinetic energy are given.", "The remaining notes are on the crystal's structure and ground state.", "In our tests on oxides of divalent Mn or Ni, the gap in r²SCAN with a U was mostly too narrow, by up to 1.8 eV.", "r²SCAN+U can choose the wrong magnetic order, or give one to a crystal that really has none."], "caution": "Some of these results are doubtful; see the notes after them.", "values": {"infrared_active_lines": 60, "strongest_line_cm-1": 2409, "its_intensity_km_per_mol": 8409, "total_intensity_km_per_mol": 22930, "highest_polar_longitudinal_frequency_cm-1": 2550, "lines": [{"frequency_cm-1": 79, "symmetry": "Ag", "relative_intensity": null, "raman_active": true, "kinetic_energy": "Na 84%"}, {"frequency_cm-1": 80, "symmetry": "Au (∥ b)", "relative_intensity": 0, "raman_active": false, "kinetic_energy": "Na 78%"}, {"frequency_cm-1": 105, "symmetry": "Bg", "relative_intensity": null, "raman_active": true, "kinetic_energy": "Mn 59%, O 29%"}, {"frequency_cm-1": 105, "symmetry": "Au (∥ b)", "relative_intensity": 0, "raman_active": false, "kinetic_energy": "Mn 63%, O 28%"}, {"frequency_cm-1": 106, "symmetry": "Bu (⊥ b)", "relative_intensity": 0, "raman_active": false, "kinetic_energy": "Mn 53%, O 24%, Na 16%"}, {"frequency_cm-1": 109, "symmetry": "Bg", "relative_intensity": null, "raman_active": true, "kinetic_energy": "Mn 60%, O 22%"}, {"frequency_cm-1": 114, "symmetry": "Ag", "relative_intensity": null, "raman_active": true, "kinetic_energy": "Mn 50%, O 32%, P 16%"}, {"frequency_cm-1": 118, "symmetry": "Ag", "relative_intensity": null, "raman_active": true, "kinetic_energy": "Mn 50%, O 32%, P 16%"}, {"frequency_cm-1": 118, "symmetry": "Bg", "relative_intensity": null, "raman_active": true, "kinetic_energy": "Mn 64%, O 27%"}, {"frequency_cm-1": 122, "symmetry": "Au (∥ b)", "relative_intensity": 0, "raman_active": false, "kinetic_energy": "O 48%, Mn 34%"}, {"frequency_cm-1": 128, "symmetry": "Bu (⊥ b)", "relative_intensity": 0, "raman_active": false, "kinetic_energy": "Na 68%, Mn 24%"}, {"frequency_cm-1": 132, "symmetry": "Bg", "relative_intensity": null, "raman_active": true, "kinetic_energy": "O 52%, Na 25%"}, {"frequency_cm-1": 138, "symmetry": "Bg", "relative_intensity": null, "raman_active": true, "kinetic_energy": "O 36%, Mn 26%, Na 22%"}, {"frequency_cm-1": 141, "symmetry": "Bu (⊥ b)", "relative_intensity": 0, "raman_active": false, "kinetic_energy": "O 54%, Mn 25%"}, {"frequency_cm-1": 143, "symmetry": "Au (∥ b)", "relative_intensity": 0, "raman_active": false, "kinetic_energy": "O 66%, Mn 19%"}, {"frequency_cm-1": 144, "symmetry": "Ag", "relative_intensity": null, "raman_active": true, "kinetic_energy": "Mn 45%, O 37%, P 15%"}, {"frequency_cm-1": 152, "symmetry": "Bu (⊥ b)", "relative_intensity": 1, "raman_active": false, "kinetic_energy": "O 46%, Mn 43%"}, {"frequency_cm-1": 154, "symmetry": "Ag", "relative_intensity": null, "raman_active": true, "kinetic_energy": "O 53%, Mn 32%"}, {"frequency_cm-1": 156, "symmetry": "Bg", "relative_intensity": null, "raman_active": true, "kinetic_energy": "O 41%, Mn 28%, Na 22%"}, {"frequency_cm-1": 165, "symmetry": "Bu (⊥ b)", "relative_intensity": 0, "raman_active": false, "kinetic_energy": "O 56%, Mn 28%"}, {"frequency_cm-1": 168, "symmetry": "Au (∥ b)", "relative_intensity": 0, "raman_active": false, "kinetic_energy": "O 62%, Mn 24%"}, {"frequency_cm-1": 169, "symmetry": "Ag", "relative_intensity": null, "raman_active": true, "kinetic_energy": "Mn 68%, O 26%"}, {"frequency_cm-1": 170, "symmetry": "Bg", "relative_intensity": null, "raman_active": true, "kinetic_energy": "O 64%, Mn 17%, Na 16%"}, {"frequency_cm-1": 176, "symmetry": "Bg", "relative_intensity": null, "raman_active": true, "kinetic_energy": "O 53%, P 24%, Mn 19%"}, {"frequency_cm-1": 178, "symmetry": "Bg", "relative_intensity": null, "raman_active": true, "kinetic_energy": "O 58%, Na 17%"}, {"frequency_cm-1": 180, "symmetry": "Bu (⊥ b)", "relative_intensity": 4, "raman_active": false, "kinetic_energy": "O 45%, Mn 41%"}, {"frequency_cm-1": 181, "symmetry": "Bu (⊥ b)", "relative_intensity": 0, "raman_active": false, "kinetic_energy": "O 64%, Mn 26%"}, {"frequency_cm-1": 182, "symmetry": "Ag", "relative_intensity": null, "raman_active": true, "kinetic_energy": "O 72%, Mn 24%"}, {"frequency_cm-1": 187, "symmetry": "Au (∥ b)", "relative_intensity": 2, "raman_active": false, "kinetic_energy": "O 54%, Mn 32%"}, {"frequency_cm-1": 198, "symmetry": "Ag", "relative_intensity": null, "raman_active": true, "kinetic_energy": "O 62%, P 29%", "motion": "shifts HPO₄ groups"}, {"frequency_cm-1": 201, "symmetry": "Au (∥ b)", "relative_intensity": 0, "raman_active": false, "kinetic_energy": "O 71%, P 16%"}, {"frequency_cm-1": 206, "symmetry": "Bu (⊥ b)", "relative_intensity": 2, "raman_active": false, "kinetic_energy": "O 61%, Mn 22%"}, {"frequency_cm-1": 217, "symmetry": "Au (∥ b)", "relative_intensity": 0, "raman_active": false, "kinetic_energy": "O 56%, Mn 39%"}, {"frequency_cm-1": 218, "symmetry": "Bg", "relative_intensity": null, "raman_active": true, "kinetic_energy": "O 46%, Mn 44%"}, {"frequency_cm-1": 219, "symmetry": "Ag", "relative_intensity": null, "raman_active": true, "kinetic_energy": "O 75%, Mn 16%"}, {"frequency_cm-1": 221, "symmetry": "Au (∥ b)", "relative_intensity": 0, "raman_active": false, "kinetic_energy": "O 52%, Mn 42%"}, {"frequency_cm-1": 223, "symmetry": "Bu (⊥ b)", "relative_intensity": 0, "raman_active": false, "kinetic_energy": "Mn 44%, O 36%"}, {"frequency_cm-1": 226, "symmetry": "Bg", "relative_intensity": null, "raman_active": true, "kinetic_energy": "Mn 58%, O 34%"}, {"frequency_cm-1": 233, "symmetry": "Ag", "relative_intensity": null, "raman_active": true, "kinetic_energy": "O 69%, Mn 25%", "motion": "turns HPO₄ groups"}, {"frequency_cm-1": 235, "symmetry": "Bg", "relative_intensity": null, "raman_active": true, "kinetic_energy": "O 63%, Mn 17%", "motion": "stretches Mn–O"}, {"frequency_cm-1": 239, "symmetry": "Bu (⊥ b)", "relative_intensity": 3, "raman_active": false, "kinetic_energy": "O 63%, Mn 24%", "motion": "stretches Mn–O"}, {"frequency_cm-1": 246, "symmetry": "Bu (⊥ b)", "relative_intensity": 1, "raman_active": false, "kinetic_energy": "O 48%, Mn 30%, P 15%"}, {"frequency_cm-1": 258, "symmetry": "Bg", "relative_intensity": null, "raman_active": true, "kinetic_energy": "O 72%", "motion": "stretches Mn–O"}, {"frequency_cm-1": 263, "symmetry": "Bu (⊥ b)", "relative_intensity": 2, "raman_active": false, "kinetic_energy": "O 67%, Mn 24%", "motion": "stretches Mn–O"}, {"frequency_cm-1": 264, "symmetry": "Au (∥ b)", "relative_intensity": 3, "raman_active": false, "kinetic_energy": "O 52%, Mn 40%", "motion": "stretches Mn–O"}, {"frequency_cm-1": 268, "symmetry": "Bu (⊥ b)", "relative_intensity": 1, "raman_active": false, "kinetic_energy": "Na 47%, O 46%"}, {"frequency_cm-1": 270, "symmetry": "Bg", "relative_intensity": null, "raman_active": true, "kinetic_energy": "Na 58%, O 33%"}, {"frequency_cm-1": 276, "symmetry": "Bg", "relative_intensity": null, "raman_active": true, "kinetic_energy": "O 60%, Mn 23%", "motion": "stretches Mn–O"}, {"frequency_cm-1": 282, "symmetry": "Ag", "relative_intensity": null, "raman_active": true, "kinetic_energy": "O 60%, Mn 19%, P 19%", "motion": "stretches Mn–O"}, {"frequency_cm-1": 282, "symmetry": "Au (∥ b)", "relative_intensity": 0, "raman_active": false, "kinetic_energy": "O 62%, Mn 21%, P 16%", "motion": "stretches Mn–O"}, {"frequency_cm-1": 283, "symmetry": "Ag", "relative_intensity": null, "raman_active": true, "kinetic_energy": "O 63%, Mn 31%", "motion": "stretches Mn–O"}, {"frequency_cm-1": 297, "symmetry": "Bu (⊥ b)", "relative_intensity": 3, "raman_active": false, "kinetic_energy": "O 60%, Mn 21%, P 17%", "motion": "stretches Mn–O"}, {"frequency_cm-1": 308, "symmetry": "Au (∥ b)", "relative_intensity": 2, "raman_active": false, "kinetic_energy": "O 67%, Mn 22%", "motion": "stretches Mn–O"}, {"frequency_cm-1": 312, "symmetry": "Ag", "relative_intensity": null, "raman_active": true, "kinetic_energy": "O 81%", "motion": "turns HPO₄ groups"}, {"frequency_cm-1": 314, "symmetry": "Bg", "relative_intensity": null, "raman_active": true, "kinetic_energy": "O 62%, Mn 27%", "motion": "stretches Mn–O"}, {"frequency_cm-1": 345, "symmetry": "Bu (⊥ b)", "relative_intensity": 0, "raman_active": false, "kinetic_energy": "O 79%", "motion": "stretches Mn–O"}, {"frequency_cm-1": 352, "symmetry": "Bg", "relative_intensity": null, "raman_active": true, "kinetic_energy": "O 80%", "motion": "stretches Mn–O"}, {"frequency_cm-1": 385, "symmetry": "Ag", "relative_intensity": null, "raman_active": true, "kinetic_energy": "O 95%", "motion": "bends HPO₄ groups"}, {"frequency_cm-1": 390, "symmetry": "Bu (⊥ b)", "relative_intensity": 0, "raman_active": false, "kinetic_energy": "O 96%", "motion": "bends HPO₄ groups"}, {"frequency_cm-1": 392, "symmetry": "Au (∥ b)", "relative_intensity": 0, "raman_active": false, "kinetic_energy": "O 96%", "motion": "bends HPO₄ groups"}, {"frequency_cm-1": 399, "symmetry": "Bg", "relative_intensity": null, "raman_active": true, "kinetic_energy": "O 96%", "motion": "bends HPO₄ groups"}, {"frequency_cm-1": 421, "symmetry": "Ag", "relative_intensity": null, "raman_active": true, "kinetic_energy": "O 99%", "motion": "bends PO₄ groups"}, {"frequency_cm-1": 421, "symmetry": "Au (∥ b)", "relative_intensity": 0, "raman_active": false, "kinetic_energy": "O 97%", "motion": "bends PO₄ groups"}, {"frequency_cm-1": 441, "symmetry": "Bg", "relative_intensity": null, "raman_active": true, "kinetic_energy": "O 93%", "motion": "bends HPO₄ groups"}, {"frequency_cm-1": 446, "symmetry": "Ag", "relative_intensity": null, "raman_active": true, "kinetic_energy": "O 95%", "motion": "bends HPO₄ groups"}, {"frequency_cm-1": 452, "symmetry": "Bu (⊥ b)", "relative_intensity": 3, "raman_active": false, "kinetic_energy": "O 89%", "motion": "bends HPO₄ groups"}, {"frequency_cm-1": 465, "symmetry": "Au (∥ b)", "relative_intensity": 2, "raman_active": false, "kinetic_energy": "O 94%", "motion": "bends PO₄ groups"}, {"frequency_cm-1": 468, "symmetry": "Ag", "relative_intensity": null, "raman_active": true, "kinetic_energy": "O 95%", "motion": "bends PO₄ groups"}, {"frequency_cm-1": 476, "symmetry": "Au (∥ b)", "relative_intensity": 0, "raman_active": false, "kinetic_energy": "O 94%", "motion": "bends HPO₄ groups"}, {"frequency_cm-1": 522, "symmetry": "Bu (⊥ b)", "relative_intensity": 2, "raman_active": false, "kinetic_energy": "O 72%, P 26%"}, {"frequency_cm-1": 529, "symmetry": "Bg", "relative_intensity": null, "raman_active": true, "kinetic_energy": "O 71%, P 27%", "motion": "bends PO₄ groups"}, {"frequency_cm-1": 536, "symmetry": "Au (∥ b)", "relative_intensity": 1, "raman_active": false, "kinetic_energy": "O 73%, P 25%", "motion": "bends HPO₄ groups"}, {"frequency_cm-1": 539, "symmetry": "Bu (⊥ b)", "relative_intensity": 0, "raman_active": false, "kinetic_energy": "O 74%, P 24%"}, {"frequency_cm-1": 541, "symmetry": "Ag", "relative_intensity": null, "raman_active": true, "kinetic_energy": "O 70%, P 27%", "motion": "bends HPO₄ groups"}, {"frequency_cm-1": 541, "symmetry": "Bg", "relative_intensity": null, "raman_active": true, "kinetic_energy": "O 77%, P 22%", "motion": "bends HPO₄ groups"}, {"frequency_cm-1": 547, "symmetry": "Bu (⊥ b)", "relative_intensity": 4, "raman_active": false, "kinetic_energy": "O 73%, P 24%", "motion": "bends HPO₄ groups"}, {"frequency_cm-1": 556, "symmetry": "Ag", "relative_intensity": null, "raman_active": true, "kinetic_energy": "O 77%, P 22%", "motion": "bends HPO₄ groups"}, {"frequency_cm-1": 561, "symmetry": "Au (∥ b)", "relative_intensity": 2, "raman_active": false, "kinetic_energy": "O 77%, P 20%", "motion": "bends HPO₄ groups"}, {"frequency_cm-1": 562, "symmetry": "Bg", "relative_intensity": null, "raman_active": true, "kinetic_energy": "O 78%, P 19%", "motion": "bends HPO₄ groups"}, {"frequency_cm-1": 565, "symmetry": "Au (∥ b)", "relative_intensity": 1, "raman_active": false, "kinetic_energy": "O 76%, P 23%", "motion": "bends HPO₄ groups"}, {"frequency_cm-1": 569, "symmetry": "Bg", "relative_intensity": null, "raman_active": true, "kinetic_energy": "O 76%, P 21%", "motion": "bends HPO₄ groups"}, {"frequency_cm-1": 570, "symmetry": "Bu (⊥ b)", "relative_intensity": 0, "raman_active": false, "kinetic_energy": "O 82%, P 15%", "motion": "bends HPO₄ groups"}, {"frequency_cm-1": 572, "symmetry": "Ag", "relative_intensity": null, "raman_active": true, "kinetic_energy": "O 79%, P 17%", "motion": "bends HPO₄ groups"}, {"frequency_cm-1": 600, "symmetry": "Au (∥ b)", "relative_intensity": 0, "raman_active": false, "kinetic_energy": "O 81%, P 19%", "motion": "bends PO₄ groups"}, {"frequency_cm-1": 607, "symmetry": "Bu (⊥ b)", "relative_intensity": 0, "raman_active": false, "kinetic_energy": "O 78%, P 20%", "motion": "bends PO₄ groups"}, {"frequency_cm-1": 607, "symmetry": "Ag", "relative_intensity": null, "raman_active": true, "kinetic_energy": "O 81%, P 17%", "motion": "bends PO₄ groups"}, {"frequency_cm-1": 609, "symmetry": "Bg", "relative_intensity": null, "raman_active": true, "kinetic_energy": "O 78%, P 20%", "motion": "bends PO₄ groups"}, {"frequency_cm-1": 858, "symmetry": "Bg", "relative_intensity": null, "raman_active": true, "kinetic_energy": "O 69%, P 29%", "motion": "stretches P–O"}, {"frequency_cm-1": 859, "symmetry": "Bu (⊥ b)", "relative_intensity": 11, "raman_active": false, "kinetic_energy": "O 68%, P 29%", "motion": "stretches P–O"}, {"frequency_cm-1": 872, "symmetry": "Au (∥ b)", "relative_intensity": 0, "raman_active": false, "kinetic_energy": "O 74%, P 24%", "motion": "stretches P–O"}, {"frequency_cm-1": 872, "symmetry": "Ag", "relative_intensity": null, "raman_active": true, "kinetic_energy": "O 64%, P 22%", "motion": "stretches P–O"}, {"frequency_cm-1": 896, "symmetry": "Ag", "relative_intensity": null, "raman_active": true, "kinetic_energy": "H 84%", "motion": "bends HPO₄ groups"}, {"frequency_cm-1": 901, "symmetry": "Bu (⊥ b)", "relative_intensity": 2, "raman_active": false, "kinetic_energy": "H 96%", "motion": "bends HPO₄ groups"}, {"frequency_cm-1": 928, "symmetry": "Au (∥ b)", "relative_intensity": 2, "raman_active": false, "kinetic_energy": "O 55%, H 39%", "motion": "stretches P–O"}, {"frequency_cm-1": 933, "symmetry": "Ag", "relative_intensity": null, "raman_active": true, "kinetic_energy": "O 91%", "motion": "stretches P–O"}, {"frequency_cm-1": 945, "symmetry": "Au (∥ b)", "relative_intensity": 0, "raman_active": false, "kinetic_energy": "H 56%, O 41%", "motion": "bends HPO₄ groups"}, {"frequency_cm-1": 957, "symmetry": "Bg", "relative_intensity": null, "raman_active": true, "kinetic_energy": "H 57%, O 27%, P 16%", "motion": "bends HPO₄ groups"}, {"frequency_cm-1": 959, "symmetry": "Bu (⊥ b)", "relative_intensity": 20, "raman_active": false, "kinetic_energy": "O 66%, P 33%", "motion": "stretches P–O"}, {"frequency_cm-1": 961, "symmetry": "Bg", "relative_intensity": null, "raman_active": true, "kinetic_energy": "O 52%, H 24%, P 23%", "motion": "stretches P–O"}, {"frequency_cm-1": 974, "symmetry": "Au (∥ b)", "relative_intensity": 14, "raman_active": false, "kinetic_energy": "O 78%, P 21%", "motion": "stretches P–O"}, {"frequency_cm-1": 976, "symmetry": "Ag", "relative_intensity": null, "raman_active": true, "kinetic_energy": "O 78%, P 21%", "motion": "stretches P–O"}, {"frequency_cm-1": 984, "symmetry": "Bg", "relative_intensity": null, "raman_active": true, "kinetic_energy": "O 61%, P 31%", "motion": "stretches P–O antisymmetrically"}, {"frequency_cm-1": 992, "symmetry": "Bu (⊥ b)", "relative_intensity": 13, "raman_active": false, "kinetic_energy": "O 67%, P 33%", "motion": "stretches P–O antisymmetrically"}, {"frequency_cm-1": 1017, "symmetry": "Bg", "relative_intensity": null, "raman_active": true, "kinetic_energy": "O 61%, P 31%", "motion": "stretches P–O"}, {"frequency_cm-1": 1037, "symmetry": "Au (∥ b)", "relative_intensity": 10, "raman_active": false, "kinetic_energy": "O 67%, P 32%", "motion": "stretches P–O"}, {"frequency_cm-1": 1042, "symmetry": "Bu (⊥ b)", "relative_intensity": 0, "raman_active": false, "kinetic_energy": "O 65%, P 34%", "motion": "stretches P–O"}, {"frequency_cm-1": 1044, "symmetry": "Ag", "relative_intensity": null, "raman_active": true, "kinetic_energy": "O 64%, P 35%", "motion": "stretches P–O"}, {"frequency_cm-1": 1056, "symmetry": "Bu (⊥ b)", "relative_intensity": 14, "raman_active": false, "kinetic_energy": "O 58%, P 41%", "motion": "stretches P–O antisymmetrically"}, {"frequency_cm-1": 1080, "symmetry": "Bg", "relative_intensity": null, "raman_active": true, "kinetic_energy": "O 58%, P 41%", "motion": "stretches P–O antisymmetrically"}, {"frequency_cm-1": 1081, "symmetry": "Ag", "relative_intensity": null, "raman_active": true, "kinetic_energy": "O 59%, P 41%", "motion": "stretches P–O antisymmetrically"}, {"frequency_cm-1": 1085, "symmetry": "Au (∥ b)", "relative_intensity": 4, "raman_active": false, "kinetic_energy": "O 56%, P 43%", "motion": "stretches P–O antisymmetrically"}, {"frequency_cm-1": 1095, "symmetry": "Bu (⊥ b)", "relative_intensity": 7, "raman_active": false, "kinetic_energy": "O 56%, P 43%", "motion": "stretches P–O antisymmetrically"}, {"frequency_cm-1": 1109, "symmetry": "Au (∥ b)", "relative_intensity": 8, "raman_active": false, "kinetic_energy": "O 59%, P 40%", "motion": "stretches P–O antisymmetrically"}, {"frequency_cm-1": 1109, "symmetry": "Ag", "relative_intensity": null, "raman_active": true, "kinetic_energy": "O 56%, P 43%", "motion": "stretches P–O antisymmetrically"}, {"frequency_cm-1": 1140, "symmetry": "Bg", "relative_intensity": null, "raman_active": true, "kinetic_energy": "O 58%, P 40%", "motion": "stretches P–O antisymmetrically"}, {"frequency_cm-1": 1405, "symmetry": "Bg", "relative_intensity": null, "raman_active": true, "kinetic_energy": "H 93%", "motion": "bends HPO₄ groups"}, {"frequency_cm-1": 1406, "symmetry": "Bu (⊥ b)", "relative_intensity": 3, "raman_active": false, "kinetic_energy": "H 93%", "motion": "bends HPO₄ groups"}, {"frequency_cm-1": 1439, "symmetry": "Au (∥ b)", "relative_intensity": 2, "raman_active": false, "kinetic_energy": "H 94%", "motion": "bends HPO₄ groups"}, {"frequency_cm-1": 1444, "symmetry": "Ag", "relative_intensity": null, "raman_active": true, "kinetic_energy": "H 94%", "motion": "bends HPO₄ groups"}, {"frequency_cm-1": 2317, "symmetry": "Bu (⊥ b)", "relative_intensity": 13, "raman_active": false, "kinetic_energy": "H 91%", "motion": "stretches O–H"}, {"frequency_cm-1": 2357, "symmetry": "Ag", "relative_intensity": null, "raman_active": true, "kinetic_energy": "H 91%", "motion": "stretches O–H"}, {"frequency_cm-1": 2358, "symmetry": "Bg", "relative_intensity": null, "raman_active": true, "kinetic_energy": "H 90%", "motion": "stretches O–H"}, {"frequency_cm-1": 2409, "symmetry": "Au (∥ b)", "relative_intensity": 100, "raman_active": false, "kinetic_energy": "H 92%", "motion": "stretches O–H"}]}, "structure": {"cell": {"a": 12.191, "b": 12.395, "c": 6.662, "beta": 114.63}, "sites": [["Na", "4e", 0, 0.0498, 0.25], ["Mn", "4e", 0, 0.7189, 0.25], ["Mn", "8f", 0.2145, 0.1618, 0.6337], ["H", "8f", 0.1242, 0.4921, 0.812], ["P", "4e", 0, 0.3192, 0.25], ["P", "8f", 0.2121, 0.1093, 0.1099], ["O", "8f", 0.0374, 0.2466, 0.4581], ["O", "8f", 0.1048, 0.3924, 0.2621], ["O", "8f", 0.1492, 0.0012, 0.0918], ["O", "8f", 0.1502, 0.4119, 0.8475], ["O", "8f", 0.1539, 0.1726, 0.8933], ["O", "8f", 0.212, 0.1751, 0.3026]], "relaxed_in": "r²SCAN+U (U = 1.7 eV on Mn)", "starting_structure": "a calculated one from the Materials Project"}, "ground_state": {"method": "r²SCAN+U", "program": "dft", "energy_above_hull_meV_per_atom": 0, "magnetic_order": "antiferromagnetic", "kind_of_order_is_decided_in_this_method": false}, "notes_on_the_results": {"notes": ["The Born charges, as means over directions and each element's atoms, are 1.15 for Na, 2.45 for Mn, 0.95 for H, 3.55 for P and −1.75 for O. A line's dipole needn't follow from the mean Born charges, since their principal values run from 0.26 to 2.28 for H and from −2.87 to −0.92 for O.", "A proton lies in a short hydrogen bond, which harmonic vibrations describe poorly.", "The remaining notes are on the crystal's structure and ground state.", "The magnetic order is undecided, since the lowest states are too close to rank with confidence.", "The gap depends on the order: in r²SCAN+U and on the same k-points, another state, with a net moment of 5.0 μB per formula unit, has a gap that is 0.06 eV wider."]}, "run_times": {"this_property": ["r²SCAN+U finite-difference Γ-point phonons with their ground state (42 atoms, 24 k-points, spin-polarised): 86 min on 16 vCPUs (Intel Xeon).", "r²SCAN+U single point with Berry-phase polarisation, 64 runs (42 atoms, 36 k-points, spin-polarised): 18 to 93 s each on 16 vCPUs, summing to 57 min.", "HSE06 single point (42 atoms, 12 k-points, spin-polarised): 2.9 min on 16 vCPUs (Intel Xeon).", "HSE06 DFPT permittivity and Born charges with their ground state (42 atoms, 12 k-points, further k-points of its own for the field's response, spin-polarised): 15 min on 32 vCPUs (Intel Xeon).", "Together these used 47 vCPU-hours."]}}